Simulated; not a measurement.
{"formula": "Rh2ZnAl", "space_group": "Fm-3m", "property": "relaxed structure and formation energy", "method": {"name": "r²SCAN", "program": "dft", "known_error": "On alloys and other crystals with few anions or none in our tests, it missed measured formation enthalpies by 0.05 eV per atom and volumes by 1.5% on average. Its competing phases and elements may have used any of our builds. Put on one zero, their energies agreed within 0.13 meV per atom in nine of ten, but about one magnetic run in fifty ended in another state."}, "notes": ["A learned potential took the relaxation's first steps, and DFT finished it. No distortion of lower symmetry was looked for, except any that an order of spins or orbitals brings, so the crystal may be unstable against one.", "The hull is built from a list of measured and predicted phases of these elements, in the same method. Most of those were relaxed by a learned potential and then loosely by DFT, which in a few left the potential's cell as it was.", "In our tests the cohesive energies of 22 transition metals missed by 0.4 eV per atom on average, and a compound carries its elements' errors in proportion.", "The states at the Fermi level are averaged over about 0.1 eV.", "The formation energy is relative to fcc Rh, hcp Zn and fcc Al.", "The relaxed crystal is itself among the listed phases, one from the Materials Project."], "caution": "Some of these results are doubtful; see the notes after them.", "values": {"formation_energy_eV_per_atom": -0.858, "energy_above_hull_meV_per_atom": 7, "cohesive_energy_eV_per_atom": 4.84, "band_gap_eV": 0.0, "states_at_fermi_level_per_eV_per_atom": 0.26, "unenhanced_sommerfeld_coefficient_mJ_per_K2_per_mol_of_atoms": 0.61, "density_g_per_cm3": 9.37, "volume_Å3_per_atom": 13.21, "magnetic_order": "none", "dimensions_of_bonding": 3, "is_polar": false, "nearest_neighbours_Å": {"Rh–Al": 2.58, "Rh–Zn": 2.58}, "neighbours": {"Rh": "4 Zn at 2.58 Å, 4 Al at 2.58 Å and 6 Rh at 2.98 Å", "Zn": "8 Rh at 2.58 Å and 6 Al at 2.98 Å", "Al": "8 Rh at 2.58 Å and 6 Zn at 2.98 Å"}, "lowest_mixture_of_other_formulas": [{"formula": "Rh3Zn2Al", "space_group": "Cmmm", "share_of_atoms": 0.5, "formation_energy_eV_per_atom": -0.726, "structure_is_from": "Alexandria"}, {"formula": "Rh3ZnAl2", "space_group": "P4/mmm", "share_of_atoms": 0.5, "formation_energy_eV_per_atom": -0.984, "structure_is_from": "OQMD"}], "energy_above_that_mixture_meV_per_atom": -4}, "structure": {"cell": {"a": 5.956}, "sites": [["Rh", "8c", 0.25, 0.25, 0.25], ["Zn", "4a", 0, 0, 0], ["Al", "4b", 0.5, 0.5, 0.5]], "relaxed_in": "r²SCAN", "before_relaxation": {"source": "a calculated one from the Open Quantum Materials Database", "space_group": "Fm-3m", "cell": {"a": 6.021}, "sites": [["Rh", "8c", 0.25, 0.25, 0.25], ["Zn", "4a", 0, 0, 0], ["Al", "4b", 0.5, 0.5, 0.5]]}}, "notes_on_the_results": {"notes": ["The crystal lies 7 meV per atom above another structure of this formula, one from OQMD in space group P4/mmm. That structure has a formation energy of −0.865 eV per atom and 13.2 Å³ per atom, and is listed with 4 atoms in its primitive cell. On its own mesh of k-points, that structure's gap is zero in r²SCAN.", "No lower state came from starting with parallel spins."]}, "run_times": {"relaxation_and_ground_state": ["The learned potential PET-MAD, first guess at the structure, which DFT may not use (4 atoms): 12 s on 4 vCPUs (AMD EPYC).", "r²SCAN single point, 4 runs (4 atoms): from 5 s (6×6×6 k-mesh, spin-polarised) to 6 s (9×9×9 k-mesh, spin-polarised, light settings) on 4 vCPUs (AMD EPYC), summing to 21 s.", "r²SCAN relaxation, 2 runs (4 atoms): 7 s (9×9×9 k-mesh, 5 steps) and 13 s (16×16×16 k-mesh, 4 steps) on 4 vCPUs (AMD EPYC).", "r²SCAN single point with band energies (4 atoms, 1,024 k-points, bands at 145 k-points): 7 s on 4 vCPUs (AMD EPYC).", "Together these used 4.0 vCPU-minutes."]}}